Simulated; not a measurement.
{"formula": "Hf3IrGa3", "space_group": "Cmcm", "property": "relaxed structure and formation energy", "method": {"name": "r²SCAN", "program": "dft", "known_error": "On alloys and other crystals with few anions or none in our tests, it missed measured formation enthalpies by 0.05 eV per atom and volumes by 1.5% on average. Its competing phases and elements may have used any of our builds. Put on one zero, their energies agreed within 0.13 meV per atom in nine of ten, but about one magnetic run in fifty ended in another state."}, "notes": ["A learned potential took the relaxation's first steps, and DFT finished it. No distortion of lower symmetry was looked for, except any that an order of spins or orbitals brings, so the crystal may be unstable against one.", "The values with spin–orbit coupling rest on a further run, with no atom moved. All the others leave it out.", "The hull is built from a list of measured and predicted phases of these elements, in the same method. Most of those were relaxed by a learned potential and then loosely by DFT, which in a few left the potential's cell as it was.", "In our tests the cohesive energies of 22 transition metals missed by 0.4 eV per atom on average, and a compound carries its elements' errors in proportion.", "The states at the Fermi level are averaged over about 0.1 eV.", "A label such as Hf1 counts that element's sites, in the structure's order.", "The formation energy is relative to hcp Hf, fcc Ir and α-Ga.", "Our list of phases has no other structure of this formula, so none was compared."], "structure": {"cell": {"a": 3.761, "b": 10.012, "c": 13.063}, "sites": [["Hf", "4c", 0, 0.0096, 0.25], ["Hf", "8f", 0, 0.3099, 0.0975], ["Ir", "4a", 0, 0, 0], ["Ga", "4c", 0, 0.7411, 0.25], ["Ga", "8f", 0, 0.4086, 0.6034]], "relaxed_in": "r²SCAN", "before_relaxation": {"source": "a calculated one from the Alexandria database", "space_group": "Cmcm", "cell": {"a": 3.69, "b": 10.173, "c": 13.367}, "sites": [["Hf", "4c", 0, 0.0083, 0.25], ["Hf", "8f", 0, 0.313, 0.0948], ["Ir", "4a", 0, 0, 0], ["Ga", "4c", 0, 0.7443, 0.25], ["Ga", "8f", 0, 0.4055, 0.605]]}}, "values": {"formation_energy_eV_per_atom": -0.653, "energy_above_hull_meV_per_atom": 89, "cohesive_energy_eV_per_atom": 5.61, "band_gap_eV": 0.0, "states_at_fermi_level_per_eV_per_atom": 0.51, "unenhanced_sommerfeld_coefficient_mJ_per_K2_per_mol_of_atoms": 1.2, "density_g_per_cm3": 12.65, "volume_Å3_per_atom": 17.57, "magnetic_order": "none", "formation_energy_with_spin_orbit_eV_per_atom": -0.659, "band_gap_with_spin_orbit_eV": 0.0, "states_at_fermi_level_with_spin_orbit_per_eV_per_atom": 0.48, "dimensions_of_bonding": 3, "is_polar": false, "nearest_neighbours_Å": {"Ga–Ga": 2.43, "Ir–Ga": 2.49, "Hf–Ga": 2.69}, "neighbours": {"Hf1": "7 Ga (1 at 2.69, 4 at 2.81 and 2 at 2.99 Å), 2 Ir at 3.27 Å and 8 Hf (4 at 3.39, 2 at 3.61 and 2 at 3.76 Å)", "Hf2": "6 Ga (1 at 2.81, 3 at 2.82 and 2 at 2.89 Å), 3 Ir (2 at 2.96 and 1 at 3.35 Å) and 7 Hf (4 at 3.39, 1 at 3.61 and 2 at 3.76 Å)", "Ir": "4 Ga at 2.49 Å and 8 Hf (4 at 2.96, 2 at 3.27 and 2 at 3.35 Å)", "Ga1": "2 Ga at 2.43 Å (104° apart) and 7 Hf (1 at 2.69, 4 at 2.82 and 2 at 2.99 Å)", "Ga2": "1 Ga at 2.43 Å, 2 Ir at 2.49 Å and 6 Hf (3 at 2.81, 1 at 2.82 and 2 at 2.89 Å)"}, "shortest_distances_of_other_pairs_Å": {"Ir–Ir": 3.76}, "lowest_mixture_of_other_formulas": [{"formula": "HfGa", "space_group": "I4_1/amd", "share_of_atoms": 0.571, "formation_energy_eV_per_atom": -0.604, "structure_is_by_analogy": true}, {"formula": "HfIrGa", "space_group": "P-62m", "share_of_atoms": 0.429, "formation_energy_eV_per_atom": -0.924, "structure_is_by_analogy": true}], "energy_above_that_mixture_meV_per_atom": 89}, "notes_on_the_results": {"notes": ["The HfGa in the mixture lies 29 meV per atom below a measured form, which is in space group Pbcm (COD 1522450).", "No lower state came from starting with parallel or opposed spins."]}, "run_times": {"relaxation_and_ground_state": ["The learned potential PET-MAD, first guess at the structure, which DFT may not use (14 atoms): 10 s on 4 vCPUs (AMD EPYC).", "r²SCAN single point, 2 runs (14 atoms): 25 s (40 k-points, spin-polarised) and 30 s (180 k-points, light settings) on 4 vCPUs (Intel Xeon).", "r²SCAN single point, 9 runs: from 13 s to 73 s (both of those: 14 atoms, 180 k-points, spin-polarised, light settings) on 16 vCPUs (Intel Xeon), summing to 4.5 min.", "r²SCAN relaxation (14 atoms, 160 k-points, 6 steps): 30 s on 16 vCPUs (Intel Xeon).", "r²SCAN single point with band energies (14 atoms, 192 k-points, bands at 198 k-points): 36 s on 16 vCPUs (Intel Xeon).", "r²SCAN single point with density of states (14 atoms, 96 k-points, 768-point k-mesh for the density of states): 14 s on 16 vCPUs (AMD EPYC).", "r²SCAN+SOC single point with density of states (14 atoms, 96 k-points, 768-point k-mesh for the density of states): 89 s on 16 vCPUs (Intel Xeon).", "Together these used 2.0 vCPU-hours."]}}